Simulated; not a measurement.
{"formula": "CrN", "space_group": "Pmmn", "property": "altermagnetism and spin splitting", "method": {"name": "r²SCAN", "program": "dft", "known_error": "Its classing of a given order agreed with a second analysis for all 137 antiferromagnets in our tests, so it is as sure as the calculated order and structure."}, "notes": ["The remaining notes are on the crystal's structure and ground state.", "r²SCAN can give a metal moments that are too large, or that the real one lacks, and can choose the wrong order."], "structure": {"origin_choice": 2, "cell": {"a": 3.1, "b": 9.726, "c": 4.464}, "sites": [["Cr", "2a", 0.25, 0.25, 0.0903], ["Cr", "4e", 0.25, 0.6046, 0.4447], ["N", "2b", 0.25, 0.75, 0.1645], ["N", "4e", 0.25, 0.0868, 0.3168]], "relaxed_in": "r²SCAN", "starting_structure": "a calculated one from the Alexandria database"}, "values": {"is_altermagnet": false, "largest_spin_moment_within_a_sphere_μB": 1.83, "best_other_order_less_best_altermagnet_meV_per_magnetic_atom": -99}, "measured": ["Measured on CrN (orthorhombic antiferromagnetic, Pnma): ordered moment 2.36 μB (for Cr, neutron diffraction).", "Measured on CrN (phase not stated): ordered moment 2.4 μB (for Cr, 77 K)."], "ground_state": {"method": "r²SCAN", "program": "dft", "energy_above_hull_meV_per_atom": 284, "magnetic_order": "antiferromagnetic"}, "notes_on_the_results": {"notes": ["In the calculated order, spins are opposed in all of the Cr2–Cr2 pairs at 2.60 Å and in none at 2.83 Å. An element's sites are numbered as they come in the structure. The real crystal's pattern can be another.", "It isn't an altermagnet, since an inversion takes one spin's atoms to the other's, which makes the two spins' bands the same at every k-point. Of the orders that were searched, the best altermagnet lies 99 meV per Cr higher. That compares the best order of each sort on the structure and k-points of the search's rougher runs, and so leaves out what each gains by relaxing.", "The remaining notes are on the crystal's structure and ground state.", "The crystal lies 284 meV per atom above another structure of this formula, a measured one (COD 9016422) in space group Fm-3m."]}}